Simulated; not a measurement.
{"formula": "Ba2SnSbS5", "space_group": "Cmc2_1", "property": "band gap", "method": {"name": "HSE06, without phonons or spin–orbit coupling, but for the values that name the coupling", "program": "dft", "known_error": "In our tests HSE06 closed several narrow gaps, of up to 0.3 eV, and an optical one of 0.75 eV. A zero can also be false where the real crystal has a lower symmetry."}, "notes": ["The calculation keeps the crystal's symmetry, so it could miss a gap that needs orbitals or charges to order, or atoms to pair."], "structure": {"cell": {"a": 4.486, "b": 17.929, "c": 12.176}, "sites": [["Ba", "4a", 0, 0.1144, 0], ["Ba", "4a", 0, 0.1277, 0.3821], ["Sn", "4a", 0, 0.4434, 0.237], ["Sb", "4a", 0, 0.2185, 0.6651], ["S", "4a", 0, 0.0365, 0.6538], ["S", "4a", 0, 0.2869, 0.0314], ["S", "4a", 0, 0.3143, 0.3223], ["S", "4a", 0, 0.3535, 0.6884], ["S", "4a", 0, 0.4967, 0.9174]], "relaxed_in": "r²SCAN+rVV10", "starting_structure": "a calculated one from the Alexandria database"}, "values": {"band_gap_eV": 0.0, "band_gap_with_spin_orbit_eV": 0.0}, "ground_state": {"method": "r²SCAN+rVV10", "program": "dft", "energy_above_hull_meV_per_atom": 58, "band_gap_eV": 0.0, "band_gap_with_spin_orbit_eV": 0.0, "magnetic_order": "none"}, "notes_on_the_results": {"notes": ["When HSE06 is made self-consistent with spin–orbit coupling, there is still no gap."]}, "run_times": {"this_property": ["HSE06 single point with band energies (18 atoms, 48 k-points, bands at 3 k-points): 52 s on 32 vCPUs (AMD EPYC).", "r²SCAN+SOC single point with band energies (18 atoms, 81 k-points, with a search for the band edges over many further k-points): 87 s on 16 vCPUs (AMD EPYC).", "HSE06+SOC single point with band energies (18 atoms, 48 k-points, bands at 2 k-points): 11 min on 16 vCPUs (AMD EPYC).", "r²SCAN single point (18 atoms, 24 k-points): 13 s on 4 vCPUs (AMD EPYC).", "r²SCAN single point (18 atoms, 180 k-points): 20 s on 16 vCPUs (AMD EPYC).", "r²SCAN single point with band energies (18 atoms, 120 k-points, bands at 118 k-points): 42 s on 16 vCPUs (AMD EPYC).", "Together these used 4.2 vCPU-hours."]}}